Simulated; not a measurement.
{"material": "amorphous SiO₂/largely crystalline HfO₂ with an oxide layer of 50% Dy and 50% Ge", "family": "dipole layers between amorphous silica and largely crystalline hafnia", "design": {"dopant": "Ge", "codopant": "Dy", "share": 50}, "added_cations_1e14_per_cm2": {"Dy": 3.63, "Ge": 3.63}, "method": "Learned potentials made this structure. NEP89 quenched the two films, and PET-MAD relaxed them, and then, with every mass set to 25 u, melted the middle of the stack at 5000 K, held it at 3200 K for 4.5 ps, cooled it to 1400 K in 9 ps and then to 100 K, and relaxed it. r²SCAN in our DFT code at 500 eV (PAW, Γ point, dipole correction) then relaxed it for up to 12 steps, towards 0.12 eV/Å. Atoms tagged 0 stayed where the potentials put them, and those tagged 2 moved as one body. The undoped stacks' and crystalline oxides' values were calculated beforehand in our DFT code, with the same PAW files. A threshold shift is the vacuum step of a blank, which is the same stack with a layer of HfO₂, less this stack's. The learned potential is poor for open 4f shells, so it melted Y in place of Dy, and only the DFT relaxation tells the two apart. There Dy is trivalent, with its 4f electrons held in the core, so their levels are left out of the gap.", "check_against_measurements": "This method missed its check: for six elements, differences between mean shifts were 0.32 V off, where 0.25 was allowed and predicting no change gives 0.44. That supports a large change's direction, and not its size. The other quantities are unchecked. Measured with Dy alone, in other stacks: about −0.25 V from a 1 nm cap, of which an unknown share reached the interface (Van Elshocht et al., Journal of Vacuum Science and Technology B 27, 209, 2009). No measured shift was compared for Ge.", "limits": "There is no silicon channel, gate metal or fixed charge, and the layer was put at the interface by hand. The potentials have no explicit long-range electrostatics. PET-MAD's energies favour large dipoles more than r²SCAN's do, so it probably exaggerates differences between layers. The slab's free faces can set its gap. The melt's height is fixed by an assumed volume for each oxide, which the added thickness mostly repeats.", "note": "This is one small glass. Its step scatters from glass to glass by 0.6 to 1.2 V, depending on the layer, so only the mean of many is a prediction. A state's shares are as our DFT code divides it among the atoms, and another division would give other shares.", "caution": "Some of these results are doubtful; see the notes after them.", "zero_of_the_shifts": "The blank only adds HfO₂ to HfO₂, which should shift nothing, yet its vacuum step lies 0.26 ± 0.05 V from that of the stack with no layer, for an unknown cause. So the zero of these shifts is unsure by about that much, and those from the blank were mostly more negative than the measured ones. This layer's mean shift is negative from the blank and positive from the stack with no layer, so the calculation doesn't show which way it moves a threshold.", "threshold_shift_of_all_cells_V": {"mean": -0.188, "standard_error": 0.068, "cells": 127, "mean_from_the_stack_with_no_layer": 0.074}, "r2SCAN": {"vacuum_step_hafnia_less_silica_eV": -0.785, "slab_gap_eV": 3.581, "highest_filled_state_shares": {"O": 0.94, "Si": 0.0, "Hf": 0.06, "Dy": 0.0, "Ge": 0.0}, "lowest_empty_state_shares": {"O": 0.59, "Si": 0.03, "Hf": 0.07, "Dy": 0.04, "Ge": 0.26}, "threshold_shift_V": -0.51, "largest_force_left_eV_per_angstrom": 0.078, "dopants": {"Dy": {"effective_coordination_number": 4.65, "oxygen_bond_angstrom": 2.207, "share_of_its_oxygens_on_Si": 0.39, "share_of_its_oxygens_on_Hf": 0.61}, "Ge": {"effective_coordination_number": 3.97, "oxygen_bond_angstrom": 1.755, "share_of_its_oxygens_on_Si": 0.4, "share_of_its_oxygens_on_Hf": 0.4}}, "Si_O_Si_bridges": 41, "oxygens_on_one_Si": 14, "O_O_bonds": 0}, "structure_from_the_learned_potentials": {"cell_angstrom": [10.5, 10.5, 29.0], "elements": "O O Si O O O O Si O O O Si O O O Si O Si Si O O O O O O O Si O Si Si O O O Si O O Si O Si O Si O O O O Si O O Si O Si O O O O Si O O Si O O Si Si O O Si Si O Si Si O O O O Hf O O O O O O O O O Hf Hf O Hf Hf O O Hf O Hf O O O Hf O Hf Hf O O O O O O Hf Hf O O O Hf Hf O O Hf O Hf O O Hf O O O Hf O O O O Hf Hf O Hf O O O Hf O O O O Hf Hf Dy O O O O Dy O O Ge O O O Ge Dy O O O O Ge Dy O Ge", "tags": "1000100110000110010010110010011010101111100110011111001110000100111100112212111222122212111221121121212122212211121212112222122111122211211121211111111111111111111111", "positions_angstrom": [[6.399, 9.141, 9.81], [10.329, 9.98, 5.392], [3.38, 1.358, 6.095], [6.757, 5.049, 8.288], [3.787, 9.348, 10.151], [6.169, 8.656, 5.591], [4.841, 9.188, 7.774], [3.768, 9.018, 11.739], [8.216, 9.302, 18.262], [3.032, 5.545, 5.166], [8.821, 7.913, 5.468], [7.364, 7.682, 6.135], [7.902, 3.769, 6.32], [8.239, 7.285, 10.121], [4.503, 9.076, 18.398], [0.332, 0.782, 6.21], [10.494, 8.426, 7.5], [4.074, 2.11, 9.117], [10.331, 9.633, 8.589], [9.469, 2.91, 8.316], [9.246, 4.854, 10.338], [4.723, 3.605, 8.916], [5.379, 5.577, 10.641], [5.172, 0.945, 9.47], [10.488, 4.592, 6.612], [1.016, 7.548, 5.201], [10.153, 3.723, 9.595], [3.54, 8.05, 5.829], [9.413, 3.357, 6.755], [4.92, 6.166, 12.103], [0.78, 9.361, 9.877], [0.295, 0.471, 7.813], [2.856, 2.122, 10.199], [10.304, 8.426, 5.87], [6.934, 1.589, 12.665], [1.853, 0.997, 5.774], [0.405, 0.096, 13.156], [7.743, 3.876, 12.984], [6.618, 3.027, 12.009], [0.279, 2.714, 10.69], [1.687, 2.179, 11.314], [9.912, 2.078, 5.888], [6.963, 6.157, 5.831], [6.902, 3.44, 10.458], [0.914, 4.61, 9.08], [3.625, 4.202, 5.933], [1.872, 6.428, 7.332], [2.246, 8.393, 12.004], [7.712, 8.478, 9.18], [4.752, 7.753, 11.974], [5.944, 4.449, 9.585], [4.129, 10.243, 12.67], [3.558, 1.579, 7.702], [3.666, 2.724, 5.243], [2.211, 3.054, 12.588], [5.041, 9.822, 9.257], [5.381, 1.274, 18.138], [4.324, 0.111, 5.628], [2.386, 6.914, 5.848], [5.187, 4.408, 6.3], [7.48, 7.823, 7.734], [0.794, 8.52, 11.255], [4.714, 9.126, 6.172], [2.556, 3.998, 7.156], [9.748, 1.037, 13.664], [9.27, 6.365, 10.931], [7.71, 5.7, 16.46], [8.833, 6.411, 12.485], [6.7, 4.818, 6.677], [1.29, 4.928, 7.568], [0.254, 7.023, 10.932], [8.801, 9.68, 9.085], [6.389, 5.658, 23.769], [1.139, 8.412, 22.009], [9.976, 8.344, 17.676], [1.13, 5.684, 21.817], [6.47, 7.016, 19.677], [3.09, 6.756, 19.587], [3.177, 1.805, 20.206], [4.643, 8.414, 21.997], [4.641, 0.439, 21.812], [6.389, 0.408, 23.765], [1.07, 4.614, 17.775], [2.886, 5.659, 23.763], [9.892, 9.532, 22.306], [8.137, 1.695, 23.402], [3.942, 0.784, 15.625], [8.138, 6.944, 23.399], [1.251, 0.295, 19.633], [6.06, 6.009, 13.273], [3.08, 6.456, 15.983], [4.639, 1.697, 23.396], [4.638, 3.162, 22.006], [4.41, 0.276, 19.624], [6.429, 4.486, 20.179], [9.889, 8.097, 23.834], [6.407, 1.66, 15.377], [8.156, 0.158, 19.718], [6.387, 8.099, 23.821], [4.766, 5.575, 19.617], [4.638, 6.949, 23.39], [1.362, 4.819, 14.591], [6.386, 2.849, 23.83], [0.485, 10.153, 17.673], [1.135, 3.16, 22.006], [9.886, 5.655, 23.769], [8.145, 8.409, 22.008], [2.03, 0.366, 16.3], [9.884, 4.279, 22.299], [9.885, 2.847, 23.826], [9.983, 9.888, 20.185], [9.868, 4.564, 20.127], [8.076, 5.815, 19.757], [2.885, 4.28, 22.299], [8.164, 1.781, 18.783], [2.892, 8.098, 23.82], [4.453, 5.031, 16.315], [9.892, 0.406, 23.778], [1.108, 5.919, 19.592], [1.253, 7.476, 18.234], [2.886, 2.848, 23.826], [2.892, 9.531, 22.295], [8.144, 0.433, 21.821], [4.64, 5.684, 21.813], [5.002, 6.592, 17.711], [1.137, 1.695, 23.398], [2.893, 0.407, 23.763], [2.606, 8.963, 16.272], [8.546, 5.59, 15.033], [6.324, 9.874, 20.096], [2.604, 2.891, 18.693], [6.389, 4.28, 22.3], [8.135, 3.155, 22.006], [1.136, 6.946, 23.398], [7.698, 7.23, 16.937], [9.804, 3.222, 16.014], [8.136, 5.683, 21.817], [3.212, 7.711, 17.729], [2.776, 0.727, 18.138], [2.781, 9.623, 20.225], [1.134, 0.437, 21.817], [9.664, 6.994, 19.32], [6.395, 9.532, 22.295], [6.399, 8.388, 18.051], [8.291, 2.231, 14.481], [1.349, 0.754, 11.986], [6.362, 4.966, 15.969], [0.746, 2.18, 19.181], [2.665, 4.417, 20.117], [9.551, 3.221, 18.339], [8.232, 4.941, 17.815], [1.319, 10.16, 14.433], [2.814, 4.322, 13.597], [4.188, 4.152, 18.058], [3.445, 5.695, 12.715], [10.396, 9.185, 12.45], [5.495, 0.658, 16.522], [1.596, 7.809, 14.749], [3.919, 3.739, 14.799], [10.368, 7.805, 15.855], [6.159, 9.568, 16.408], [1.944, 2.54, 16.473], [0.918, 3.906, 16.072], [4.823, 1.505, 13.65], [5.084, 3.312, 12.363], [7.728, 5.571, 13.495]]}, "structure_after_r2SCAN": {"cell_angstrom": [10.5, 10.5, 29.0], "elements": "O O Si O O O O Si O O O Si O O O Si O Si Si O O O O O O O Si O Si Si O O O Si O O Si O Si O Si O O O O Si O O Si O Si O O O O Si O O Si O O Si Si O O Si Si O Si Si O O O O Hf O O O O O O O O O Hf Hf O Hf Hf O O Hf O Hf O O O Hf O Hf Hf O O O O O O Hf Hf O O O Hf Hf O O Hf O Hf O O Hf O O O Hf O O O O Hf Hf O Hf O O O Hf O O O O Hf Hf Dy O O O O Dy O O Ge O O O Ge Dy O O O O Ge Dy O Ge", "tags": "1000100110000110010010110010011010101111100110011111001110000100111100112212111222122212111221121121212122212211121212112222122111122211211121211111111111111111111111", "positions_angstrom": [[6.406, 9.117, 9.818], [10.329, 9.98, 5.392], [3.38, 1.358, 6.095], [6.757, 5.049, 8.288], [3.794, 9.224, 10.112], [6.169, 8.656, 5.591], [4.841, 9.188, 7.774], [3.75, 8.882, 11.694], [8.286, 8.943, 17.987], [3.032, 5.545, 5.166], [8.821, 7.913, 5.468], [7.364, 7.682, 6.135], [7.902, 3.769, 6.32], [8.26, 7.258, 10.093], [4.567, 8.683, 18.166], [0.332, 0.782, 6.21], [10.494, 8.426, 7.5], [4.083, 2.097, 9.113], [10.331, 9.633, 8.589], [9.469, 2.91, 8.316], [9.22, 4.791, 10.3], [4.723, 3.605, 8.916], [5.465, 5.522, 10.633], [5.151, 0.907, 9.482], [10.488, 4.592, 6.612], [1.016, 7.548, 5.201], [10.167, 3.683, 9.59], [3.54, 8.05, 5.829], [9.413, 3.357, 6.755], [4.962, 6.058, 12.091], [0.826, 9.279, 9.809], [0.295, 0.471, 7.813], [2.823, 2.056, 10.128], [10.304, 8.426, 5.87], [6.946, 1.434, 12.518], [1.853, 0.997, 5.774], [0.394, -0.106, 13.037], [7.761, 3.722, 12.816], [6.636, 2.87, 11.87], [0.274, 2.648, 10.667], [1.666, 2.03, 11.248], [9.912, 2.078, 5.888], [6.963, 6.157, 5.831], [6.931, 3.322, 10.334], [0.925, 4.577, 9.076], [3.625, 4.202, 5.933], [1.872, 6.428, 7.332], [2.234, 8.232, 11.93], [7.724, 8.467, 9.185], [4.741, 7.639, 11.991], [5.978, 4.399, 9.563], [4.077, 10.131, 12.591], [3.558, 1.579, 7.702], [3.666, 2.724, 5.243], [2.243, 2.826, 12.535], [5.043, 9.784, 9.266], [5.501, 0.838, 17.944], [4.324, 0.111, 5.628], [2.386, 6.914, 5.848], [5.187, 4.408, 6.3], [7.48, 7.823, 7.734], [0.802, 8.388, 11.152], [4.714, 9.126, 6.172], [2.556, 3.998, 7.156], [9.764, 0.853, 13.562], [9.274, 6.3, 10.876], [7.807, 5.295, 16.284], [8.85, 6.318, 12.429], [6.7, 4.818, 6.677], [1.29, 4.928, 7.568], [0.278, 6.894, 10.811], [8.808, 9.677, 9.097], [6.449, 5.196, 23.525], [1.199, 7.95, 21.765], [10.053, 7.975, 17.468], [1.19, 5.222, 21.573], [6.542, 6.589, 19.459], [3.165, 6.312, 19.344], [3.267, 1.399, 19.991], [4.703, 7.952, 21.753], [4.701, -0.023, 21.568], [6.449, -0.054, 23.521], [1.144, 4.285, 17.571], [2.946, 5.198, 23.519], [9.952, 9.07, 22.062], [8.197, 1.233, 23.158], [4.024, 0.457, 15.458], [8.198, 6.482, 23.155], [1.315, -0.113, 19.402], [6.11, 5.882, 13.244], [3.15, 6.09, 15.795], [4.699, 1.235, 23.152], [4.698, 2.701, 21.762], [4.481, -0.14, 19.402], [6.492, 4.052, 19.934], [9.949, 7.635, 23.59], [6.486, 1.308, 15.212], [8.223, -0.257, 19.483], [6.447, 7.637, 23.577], [4.875, 5.187, 19.396], [4.698, 6.487, 23.146], [1.415, 4.561, 14.449], [6.446, 2.387, 23.586], [0.566, 9.784, 17.436], [1.195, 2.698, 21.762], [9.946, 5.193, 23.525], [8.205, 7.947, 21.764], [2.113, 0.018, 16.097], [9.944, 3.817, 22.055], [9.945, 2.385, 23.582], [10.047, 9.448, 19.928], [9.925, 4.138, 19.888], [8.156, 5.388, 19.53], [2.945, 3.818, 22.055], [8.242, 1.384, 18.598], [2.952, 7.637, 23.576], [4.563, 4.703, 16.151], [9.952, -0.055, 23.534], [1.172, 5.524, 19.37], [1.322, 7.15, 18.081], [2.946, 2.386, 23.582], [2.952, 9.07, 22.051], [8.204, -0.029, 21.577], [4.7, 5.222, 21.569], [5.092, 6.232, 17.487], [1.197, 1.234, 23.154], [2.953, -0.054, 23.519], [2.692, 8.609, 16.049], [8.667, 5.231, 14.878], [6.403, 9.41, 19.846], [2.696, 2.496, 18.489], [6.449, 3.818, 22.056], [8.195, 2.694, 21.762], [1.196, 6.484, 23.154], [7.766, 6.816, 16.771], [9.866, 2.915, 15.83], [8.196, 5.221, 21.573], [3.261, 7.338, 17.518], [2.862, 0.337, 17.93], [2.838, 9.196, 19.973], [1.194, -0.025, 21.573], [9.716, 6.579, 19.082], [6.455, 9.07, 22.051], [6.469, 8.013, 17.848], [8.301, 2.066, 14.334], [1.316, 0.588, 11.862], [6.468, 4.575, 15.736], [0.844, 1.779, 18.954], [2.702, 3.987, 19.894], [9.643, 2.791, 18.122], [8.299, 4.501, 17.611], [1.322, 9.869, 14.262], [2.883, 4.104, 13.488], [4.282, 3.77, 17.845], [3.49, 5.522, 12.661], [10.338, 9.035, 12.286], [5.586, 0.249, 16.314], [1.695, 7.471, 14.549], [3.985, 3.427, 14.642], [10.47, 7.429, 15.662], [6.21, 9.146, 16.176], [1.981, 2.192, 16.262], [0.978, 3.592, 15.891], [4.874, 1.345, 13.546], [5.103, 3.166, 12.215], [7.775, 5.387, 13.39]]}, "notes_on_the_results": {"known_limit": "Where our DFT code holds a lanthanide's 4f shell in the core, it uses pslibrary's PAW files with an added f projector. That projector was set by agreement with VASP, so a repeat in VASP isn't wholly independent. "}, "run_times": ["melt and quench of 2 cells with the learned potential PET-MAD, 64 runs (166 atoms): 1,964 to 5,375 s each on 4 vCPUs (AMD EPYC, Intel Xeon).", "r²SCAN relaxation in our DFT code, 128 runs (166 atoms): 105 to 1,311 s each on 16 vCPUs (AMD EPYC, Intel Xeon).", "HSE06 single point in our DFT code, 4 runs (166 atoms): 472 to 553 s each on 16 vCPUs (AMD EPYC)."]}